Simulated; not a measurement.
{"formula": "OsP2", "space_group": "Pnnm", "property": "effective masses", "method": {"name": "r²SCAN without spin–orbit coupling or phonons, as the bare bands' conductivity masses, averaged over each edge's carriers at 300 K", "program": "The DFT code and BoltzTraP2 26.3.1", "known_error": "We have no test on the edges of a gap that may lie between d levels, whose masses depend strongly on the functional."}, "notes": ["A carrier's mass is the harmonic mean over directions.", "The distance to the next band is the least at one k-point, among the states within 0.1 eV of the edge.", "Spin–orbit coupling on its heavy atoms can change the masses markedly.", "Coordinates of k are in the reciprocal axes of the conventional cell."], "structure": {"cell": {"a": 5.101, "b": 5.909, "c": 2.943}, "sites": [["Os", "2a", 0, 0, 0], ["P", "4g", 0.1633, 0.3729, 0]], "relaxed_in": "r²SCAN", "starting_structure": "a measured one from the Crystallography Open Database"}, "values": {"electron_mass_mₑ": 0.75, "electron_masses_by_direction_mₑ": {"along a": 0.52, "along c": 0.95, "along b": 0.96}, "electron_density_of_states_mass_mₑ": 1.3, "effective_density_of_conduction_states_at_300_K_per_cm3": 3.6e+19, "conduction_bottom_at": "near k = (0, 0, 0.15)", "distance_to_the_next_conduction_band_eV": 0.34, "hole_mass_mₑ": 0.92, "hole_masses_by_direction_mₑ": {"along b": 0.66, "along a": 1.1, "along c": 1.1}, "hole_density_of_states_mass_mₑ": 2.5, "effective_density_of_valence_states_at_300_K_per_cm3": 1e+20, "valence_top_at": "near k = (0, 0.37, 0.19)", "distance_to_the_next_valence_band_eV": 0.0}, "ground_state": {"method": "r²SCAN", "program": "dft", "energy_above_hull_meV_per_atom": 0, "magnetic_order": "none"}, "notes_on_the_results": {"notes": ["The remaining notes are on the crystal's structure and ground state.", "At its size, the gap in r²SCAN is typically 20 to 40% too narrow, by our tests, and can be under half the real one."]}, "run_times": {"this_property": ["r²SCAN single point with band energies, 6 runs (6 atoms, 270 k-points): from 3 s (bands at 2 k-points) to 10 s (bands at 251 k-points) on 4 vCPUs (AMD EPYC), summing to 42 s.", "BoltzTraP2, band interpolation and Boltzmann transport (6 atoms, 5 bands, 606 irreducible k-points): 8 s on 4 vCPUs (Intel Xeon).", "Together these used 3.3 vCPU-minutes."]}}